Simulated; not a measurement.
{"formula": "MgZr6O12", "space_group": "R-3", "property": "magnetic moments under pressure", "method": {"name": "r²SCAN, from cells of slightly less and more volume with the shape and atoms relaxed, at 0 K", "program": "dft", "known_error": "In our tests of r²SCAN on three strongly magnetic metals, the net moment's fall with pressure was within 12% of the measured one in two of them, but three times too small in YFe₂, and in 29 crystals whose d ln m/d ln V was 1 or more, another meta-GGA found no magnetic order in half, and typically differed by a factor of two in the rest."}, "notes": ["The remaining notes are on the crystal's structure and ground state.", "Without a U, r²SCAN can turn an insulating oxide or halide with moments into a metal.", "r²SCAN can give a metal moments that are too large, or that the real one lacks, and can choose the wrong order."], "caution": "Some of these results are doubtful; see the notes after them.", "structure": {"cell": {"a": 9.444, "c": 8.666}, "sites": [["Mg", "3a", 0, 0, 0], ["Zr", "18f", 0.0525, 0.2652, 0.6516], ["O", "18f", 0.0369, 0.2124, 0.3908], ["O", "18f", 0.0369, 0.2104, 0.8888]], "relaxed_in": "r²SCAN", "starting_structure": "a calculated one from the Alexandria database"}, "values": {"log_moment_slope_with_log_volume": 0.76, "hydrostatic_bulk_modulus_GPa": 199}, "ground_state": {"method": "r²SCAN", "program": "dft", "energy_above_hull_meV_per_atom": 66, "magnetic_order": "ferromagnetic"}, "notes_on_the_results": {"notes": ["With 2% less and more volume (steps of 0.02 in ln V), and the shape and atoms relaxed, in the same magnetic order, the pressure changes by +4.16 and −3.82 GPa, which is a bulk modulus of 199 GPa. Each 1% of volume changes a by 0.33% and c by 0.34%.", "The integral of the spin density's size, which is 0.10 μB per atom, changes by −1.68% when squeezed and by +1.36% when stretched, so d ln m/d ln V is 0.76. The net moment changes by −0.031 and +0.024 μB per formula unit.", "Its elastic constants didn't settle whether the structure is mechanically stable, and these results are for it with its symmetry kept.", "The remaining notes are on the crystal's structure and ground state.", "The ground state's Fermi level lies about 0.5 eV above a gap of about 4.0 eV, with 2 electrons between them for every 19 atoms."]}, "run_times": {"this_property": ["r²SCAN relaxation in a fixed cell, 5 runs (19 atoms, 448 k-points, spin-polarised): from 30 s (2 steps) to 69 s (5 steps) on 16 vCPUs (AMD EPYC), summing to 3.7 min."]}}